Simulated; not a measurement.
{"step": "Hf(CH3O)(MeCp)(CH3)* → Hf(CH3O)(CH3)* + (MeCp)*", "abbreviations": {"MeCp": "methylcyclopentadienyl, C6H7"}, "face": "HfN(100)", "about": "Part of a network of reactions for the thermal atomic layer deposition of HfN on itself. The slab was cut from the crystal at rev-vdW-DF2's lattice (a = 4.529 Å), and is 6.9 Å thick, with its lowest 50% of atoms held and Hf and N outermost. In rev-vdW-DF2 it had the lowest surface energy of 6 endings with the film's own formula, of 6 low-index faces that aren't polar, each in its smallest cell. In rev-vdW-DF2's tests of this slab with Cl, CO and an adatom, a finer k-mesh than the energies' moved an energy of adsorption by up to 0.02 eV (1.1%), a wider cell (where the site was the same) by 0.01 eV (0.6%), and more held layers by 0.07 eV (3.0%), where the percentages are of those energies' mean size. Its low work function can bring the program's warning of density in the vacuum, but 7.5 Å more vacuum moved the energies of NH₃, NH₂ and Br by at most 0.001 eV (0.1% of their binding). Vibrations are taken on a rigid slab, so by the reduced mass the stretch of a bond to one of its N, other than H's, can be a quarter or more too low.", "method": "Plane-wave PAW DFT in our DFT code. rev-vdW-DF2 made the structures and vibrations, from starts that learned potentials proposed, and r²SCAN+rVV10, optB88-vdW and RPBE are single points on those structures. optB88-vdW is close kin to rev-vdW-DF2, so their agreement shows little, and RPBE has no dispersion, so it binds large fragments too weakly. A star marks what is adsorbed. Each fragment is alone in its cell on a clean face, where a film that grows is crowded and rough. Energies are electronic, with no zero-point energy unless they say so. The slab is Hf60N60, with its lowest 60 atoms held, in a cell of 1.54 nm² by 27.5 Å, with a dipole correction. Its k-mesh is 2×2 shifted for structures and 3×3 shifted for energies, which are extrapolated from a Gaussian smearing of 0.2 eV. Each energy had a search for lower electronic states. rev-vdW-DF2's also tested for a magnet, and the other methods have spin only where it found one. Wavenumbers are with the slab held still, so by the reduced mass the stretch of a bond to one of its atoms is too low, by up to about half where that atom is much the lighter. Reactants and products are each at their lowest found, and apart, from runs that aren't among those timed here. Atoms count as bonded within 1.22 times the sum of their covalent radii plus 0.1 Å, and hollows of different stacking aren't told apart.", "search": "The learned potential PET-MAD began 64 scans, and refined the lowest, which it also tried at 24 other places. Another learned potential climbed from 32 copies of the lowest tops. DFT tried 1 of the lowest paths, and a lower one may exist. Moves between sites and conformers are taken to be faster than the step. One calculator jumped between all these structures, which is the likely cause of any warning on its trajectory's energy.", "known_errors": ["Against 15 barriers of small molecules on Ru, Rh, Ir and NiAl, derived from measurements (three are those of functionals that match molecular beams, one of them RPBE), the mean absolute error was 0.41 eV (46% of the mean size) in rev-vdW-DF2, 0.50 (55%) in r²SCAN+rVV10, 0.35 (39%) in optB88-vdW and 0.16 (18%) in RPBE. On average rev-vdW-DF2 put the 7 from the gas 0.56 eV (77%) too low, the 5 splittings on the surface 0.29 eV (31%) too low and the 3 recombinations 0.28 eV (22%) too high. In rev-vdW-DF2, 29 differences between them of over 0.2 eV (0.87 on average) were 58% off, and 86% had the right sign. So rev-vdW-DF2 missed our pass mark (0.2 eV and 25%, with differences under 50% off and 85% right in sign). RPBE met it. Trends between faces are barely tested. No measured case had a halogen, a precursor or a large ligand, or was on Mo or a silicide.", "In all 26 whole reactions that were checked against tabulated enthalpies (of metal halides, carbonyls and RuO₄), all four methods put the way from the gaseous precursor to the film too far uphill, by a mean 1.6 to 1.9 eV a molecule (47% to 57% of the mean size). Their spread doesn't show this error, and how it's shared among the steps is unknown.", "A random 162 steps were searched again on PET-MAD alone, about three times as hard and from another seed. In rev-vdW-DF2 its top was over 0.1 eV lower (about 14% of a typical barrier) in 24, and that much higher in 11. Only 10 of the lower ones were converged saddles that lead to the products, and those were at most 0.5 eV lower.", "As a test of the program alone, VASP made r²SCAN+rVV10 single points on the same structures for 1099 steps of smaller fragments without spin. Its barriers differed from our DFT code's by a mean 0.004 eV (0.6% of their mean size), and by at most 0.03."], "outcome": "The top is a saddle that was converged on DFT's forces, with a negative curvature along its mode. DFT relaxations from its two sides gave the structures before and after it. Those could stop at 0.05 eV/Å, so either may be a shelf and no true minimum.", "top_above_the_reactants_eV": {"rev-vdW-DF2": 1.49, "r²SCAN+rVV10": 1.46, "optB88-vdW": 1.38, "RPBE": 1.6, "range": "0.22 eV, 15% of their mean size (0.11 eV without RPBE)"}, "reaction_energy_eV": {"rev-vdW-DF2": 0.64, "r²SCAN+rVV10": 0.6, "optB88-vdW": 0.55, "RPBE": 0.8, "range": "0.25 eV, 39% of their mean size (0.09 eV without RPBE)", "signs": "agree"}, "rates": {"about": "By transition-state theory, at kT/h over the highest in free energy of the top and the two sides, with no tunnelling, diffusion or count of equivalent paths. Where two fragments meet, a constant is per site, and is to be multiplied by both coverages. The adsorbate's atoms vibrate harmonically on a rigid slab, with imaginary modes and those under 50 cm⁻¹ raised to that, which understates the entropy of what is loosely bound.", "°C": [200, 300, 400], "forward": {"rev-vdW-DF2_zero_point_change_to_the_top_eV": -0.05, "rev-vdW-DF2_prefactor_over_the_top_at_300_°C_per_s": "2.6e+12", "log10_rate_constant_per_s": {"rev-vdW-DF2": [-3.0, -0.3, 1.6], "r²SCAN+rVV10": [-2.6, 0.0, 1.9], "optB88-vdW": [-1.8, 0.7, 2.5], "RPBE": [-4.1, -1.2, 0.8], "range": [2.3, 1.9, 1.7], "range_without_RPBE": [1.2, 1.0, 0.9]}}, "backward": {"rev-vdW-DF2_zero_point_change_to_the_top_eV": 0.02, "rev-vdW-DF2_prefactor_over_the_top_at_300_°C_per_s": "5.1e+11", "log10_rate_constant_per_s": {"rev-vdW-DF2": [2.4, 4.0, 5.1], "r²SCAN+rVV10": [2.3, 4.0, 5.1], "optB88-vdW": [2.6, 4.2, 5.3], "RPBE": [3.0, 4.5, 5.5], "range": [0.7, 0.5, 0.4], "range_without_RPBE": [0.3, 0.2, 0.2]}}}, "in_rev-vdW-DF2": {"apart": {"Hf(CH3O)(MeCp)(CH3)*": "Hf to 4 Hf and 1 N; C to 1 Hf; H to 1 Hf; O to 1 Hf", "Hf(CH3O)(CH3)*": "Hf to 4 Hf and 1 N; C to 1 Hf; O to 1 Hf", "(MeCp)*": "C to 1 Hf (×2)"}, "along_the_path": {"before": {"eV_against_the_top_on_the_structures_mesh": -0.96, "parting_Hf1–C11_Å": 2.58, "bonded": "Hf to 4 Hf and 1 N; C to 1 Hf; O to 1 Hf"}, "top": {"eV_against_the_top_on_the_structures_mesh": 0.0, "parting_Hf1–C11_Å": 2.85, "bonded": "Hf to 4 Hf and 1 N; C to 1 Hf (×2); O to 1 Hf"}, "after": {"eV_against_the_top_on_the_structures_mesh": -0.77, "parting_Hf1–C11_Å": 4.04, "bonded": "Hf to 4 Hf and 1 N; C to 1 Hf (×3); O to 1 Hf"}}, "at_the_top": {"bonds_to_the_slab_Å": {"Hf1–N(s)": [2.06], "Hf1–Hf(s)": [2.98, 3.04, 3.15, 3.3], "C2–Hf(s)": [2.5], "C17–Hf(s)": [2.62], "O23–Hf(s)": [2.22]}, "own_bonds_Å": {"Hf1–C2": 2.38, "Hf1–H3": 2.26, "C6–C10": 1.49, "Hf1–C11": 2.85, "C10–C11": 1.42, "C11–C13": 1.44, "C13–C15": 1.39, "C10–C17": 1.43, "C15–C17": 1.44, "Hf1–O23": 2.08, "C19–O23": 1.43}, "bader_charge_e": -0.81, "bader_charges_e": {"Hf1": 1.34, "C2": -0.58, "C6": 0.01, "C10": -0.02, "C11": -0.2, "C13": -0.1, "C15": -0.06, "C17": -0.26, "C19": 0.5, "O23": -1.24}, "work_function_eV": {"clean": 2.87, "with_it": 3.02}, "d_band_centre_of_the_bonded_atoms_when_clean_eV": 1.44, "largest_move_of_a_slab_atom_Å": 0.13, "wavenumbers_cm-1": "24i 53 59 65 85 100 111 114 121 142 167 180 201 205 225 268 281 290 294 380 385 389 539 581 585 603 615 633 686 721 822 830 914 960 971 996 1011 1028 1078 1127 1146 1188 1202 1205 1317 1323 1332 1371 1390 1400 1414 1415 1431 1438 1456 1466 2713 2732 2890 2908 2947 2954 2969 2991 3005 3025 3034 3078 3105", "structure_Å": "Hf1 0.00 0.00 2.02; C2 1.61 -1.70 2.45; H3 0.81 -1.73 3.24; H4 2.54 -1.48 2.98; H5 1.64 -2.77 2.18; C6 4.44 0.17 2.95; H7 5.44 0.57 2.70; H8 4.17 -0.63 2.21; H9 4.53 -0.37 3.90; C10 3.43 1.27 2.99; C11 2.10 1.24 3.48; H12 1.71 0.44 4.11; C13 1.60 2.59 3.47; H14 0.62 2.91 3.84; C15 2.58 3.42 2.94; H16 2.50 4.50 2.81; C17 3.72 2.61 2.58; H18 4.74 3.00 2.52; C19 -2.91 0.94 3.15; H20 -3.48 1.88 3.05; H21 -3.58 0.08 2.98; H22 -2.50 0.87 4.17; O23 -1.86 0.93 2.18; Hf(s) -2.16 1.05 -0.01; Hf(s) 1.02 1.86 -0.07; Hf(s) -1.39 -2.15 -0.05; Hf(s) 1.78 -1.36 -0.02; N(s) -0.20 -0.15 -0.02; Hf(s) 4.07 2.58 -0.02"}}, "notes": ["Whatever has over nine atoms other than H is in a wider cell than the rest. Each energy is taken against its own cell's clean slab."], "run_times": ["a search for a fragment's poses with the learned potential PET-MAD (143 atoms): 965 s on 16 vCPUs (AMD EPYC).", "a search for a step's saddles with the learned potential PET-MAD (143 atoms): 6,007 s on 16 vCPUs (Intel Xeon).", "rev-vdW-DF2 search for a saddle and its ends in our DFT code, with the learned potential PET-MAD choosing the steps, 2 runs (143 atoms): 2,463 to 2,519 s each on 16 vCPUs (AMD EPYC, Intel Xeon).", "rev-vdW-DF2 relaxation of a slab in our DFT code (120 atoms): 125 s on 16 vCPUs (AMD EPYC).", "a run of our DFT code that needed more memory, 2 runs (120 to 143 atoms): 331 to 345 s each on 16 vCPUs (AMD EPYC).", "rev-vdW-DF2 single point on a slab in our DFT code, with a search for lower electronic states, 2 runs (120 to 143 atoms): 739 to 1,102 s each on 32 vCPUs (AMD EPYC, Intel Xeon).", "r²SCAN+rVV10 single point on a slab in our DFT code, with a search for lower electronic states, 2 runs (120 to 143 atoms): 623 to 994 s each on 16 vCPUs (AMD EPYC, Intel Xeon).", "optB88-vdW single point on a slab in our DFT code, with a search for lower electronic states, 2 runs (120 to 143 atoms): 323 to 425 s each on 16 vCPUs (Intel Xeon).", "RPBE single point on a slab in our DFT code, with a search for lower electronic states, 2 runs (120 to 143 atoms): 226 to 239 s each on 16 vCPUs (AMD EPYC, Intel Xeon).", "rev-vdW-DF2 single point on a slab in our DFT code, with a search for lower electronic states (120 atoms): 122 s on 16 vCPUs (AMD EPYC).", "searches for saddles and their ends with a learned potential, and not DFT (143 atoms): 49 s on one shared H100.", "rev-vdW-DF2 force constants of an adsorbate by finite differences in our DFT code, 4 runs (143 atoms): 1,654 to 4,630 s each on 16 vCPUs (AMD EPYC, Intel Xeon)."]}